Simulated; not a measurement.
{"step": "CH3OH* → CH3* + OH*", "covered_by": "Br*, 7 in the cell, or 6.2 a nm²", "face": "Mo(110)", "about": "Part of a network of reactions for the thermal atomic layer deposition of Mo on itself. The slab was cut from the crystal at rev-vdW-DF2's lattice (a = 3.149 Å), and is 6.7 Å thick, with its lowest 50% of atoms held. In rev-vdW-DF2's tests of this slab with Cl, CO and an adatom, a finer k-mesh than the energies' moved an energy of adsorption by up to 0.03 eV (1.5%), a wider cell (where the site was the same) by 0.02 eV (0.8%), and more held layers by 0.02 eV (0.9%), where the percentages are of those energies' mean size. ", "method": "Plane-wave PAW DFT in our DFT code. rev-vdW-DF2 made the structures and vibrations, from starts that learned potentials proposed, and r²SCAN+rVV10, optB88-vdW and RPBE are single points on those structures. optB88-vdW is close kin to rev-vdW-DF2, so their agreement shows little. RPBE has no dispersion, so it binds large fragments too weakly, to the slab and to each other. A star marks what is adsorbed. Energies are electronic, with no zero-point energy unless they say so. PET-MAD ran with D3 dispersion. The slab is Mo64, with its lowest 32 atoms held, in a cell of 1.12 nm² by 25 Å, with a dipole correction. Its k-mesh is 2×2 shifted for structures and 3×3 for energies, which are extrapolated from a Gaussian smearing of 0.2 eV. Each energy had a search for lower electronic states. rev-vdW-DF2's also tested for a magnet, and the other methods have spin only where it found one. In a bond or a structure the slab's atoms are marked (s) and the layer's (l), and z is from the slab's highest atom under the layer alone. Atoms count as bonded within 1.22 times the sum of their covalent radii plus 0.1 Å, and hollows of different stacking aren't told apart. Wavenumbers are with the slab held still, so by the reduced mass the stretch of a bond to one of its atoms is too low, by up to about half where that atom is much the lighter. The layer is held still too, so the stretch of a heavy atom's bond to one of its light atoms can be several times too low. The layer's copies are spectators, and whatever the equation names is added to them. Every structure has that same count, which stay whole on the slab but are arranged anew, and its energy is taken against the layer alone, as its own search arranged it, which needn't be the lowest way. What is added can squeeze the spectators into the rest of a small cell, which can cost more than on a wide face at this coverage. Only a metal atom that is added, bare or in a complex, may bond to spectators, and not if one of its ligands is their like. Any other bond to one counts as another species, and so as another step. Whether such a layer would form, or last at a process's temperature, isn't tested here. Each reactant and product is at its lowest found, in a cell of its own with the whole layer.", "the_layer_alone_in_rev-vdW-DF2": {"copies_by_their_bonds": {"Br to 3 Mo": 6, "Br to 4 Mo": 1}}, "search": "The learned potential PET-MAD began 18 scans and 40 guesses with the bonds half made, tried tops in 112 further arrangements of the spectators, and refined the lowest. DFT tried 3 of its lowest paths, and a lower one may exist. Moves between sites, of the spectators too, are taken to be faster than the step.", "known_errors": ["Against 15 barriers of small molecules on Ru, Rh, Ir and NiAl, derived from measurements (three are those of functionals that match molecular beams, one of them RPBE), the mean absolute error was 0.41 eV (46% of the mean size) in rev-vdW-DF2, 0.50 (55%) in r²SCAN+rVV10, 0.35 (39%) in optB88-vdW and 0.16 (18%) in RPBE. On average rev-vdW-DF2 put the 7 from the gas 0.56 eV (77%) too low, the 5 splittings on the surface 0.29 eV (31%) too low and the 3 recombinations 0.28 eV (22%) too high. In rev-vdW-DF2, 29 differences between them of over 0.2 eV (0.87 on average) were 58% off, and 86% had the right sign. So rev-vdW-DF2 missed our pass mark (0.2 eV and 25%, with differences under 50% off and 85% right in sign). RPBE met it. Trends between faces are barely tested. No measured case had a halogen, a precursor or a large ligand, or was on Mo or a silicide.", "That check is of clean faces. Among spectators only two values were checked, water's binding among O on Ru and CO's barrier to burning among O on Rh (with 0.44 of a layer, against the measured 0.5), and the mean absolute error was 0.18 eV (20% of the mean size) in rev-vdW-DF2, 0.33 (37%) in r²SCAN+rVV10, 0.18 (21%) in optB88-vdW and 0.27 (30%) in RPBE. These are too few for a pass.", "A lower arrangement may exist. A fragment that is no step's reactant has seldom had such a start.", "Of 161 random states and tops on covered faces, a search twice as long from another seed found one lower by over 0.1 eV for 29 (18%), by 1.12 eV at most, and only a higher one for 25. It found one for 1 of the 2 that had none.", "In 14 random cases with no spin in the narrower cells, VASP's r²SCAN+rVV10 gave the saddles' heights over their two ends within 0.008 eV of this program's on average (1.0% of their mean size), and 0.04 eV at worst."], "outcome": "The top is a saddle that was converged on DFT's forces, with a negative curvature along its mode. DFT relaxations from its two sides gave the structures before and after it. Those could stop at 0.05 eV/Å, so either may be a shelf and no true minimum.", "top_above_the_reactants_eV": {"covered": {"rev-vdW-DF2": 1.45, "r²SCAN+rVV10": 1.4, "optB88-vdW": 1.39, "RPBE": 1.56, "range": "0.17 eV, 12% of their mean size (0.06 eV without RPBE)"}, "clean": {"rev-vdW-DF2": 1.03, "r²SCAN+rVV10": 1.15, "optB88-vdW": 1.02, "RPBE": 1.25}}, "top_above_the_free_molecule_eV": {"covered": {"rev-vdW-DF2": 0.63, "r²SCAN+rVV10": 0.47, "optB88-vdW": 0.49, "RPBE": 1.52, "range": "1.05 eV, 135% of their mean size (0.16 eV without RPBE)", "signs": "agree"}, "clean": {"rev-vdW-DF2": 0.19, "r²SCAN+rVV10": 0.19, "optB88-vdW": 0.15, "RPBE": 0.98}}, "top_above_the_products_eV": {"covered": {"rev-vdW-DF2": 2.82, "r²SCAN+rVV10": 2.92, "optB88-vdW": 2.73, "RPBE": 2.64, "range": "0.28 eV, 10% of their mean size (0.19 eV without RPBE)"}, "clean": {"rev-vdW-DF2": 2.99, "r²SCAN+rVV10": 3.33, "optB88-vdW": 2.93, "RPBE": 2.82}}, "reaction_energy_eV": {"covered": {"rev-vdW-DF2": -1.37, "r²SCAN+rVV10": -1.52, "optB88-vdW": -1.34, "RPBE": -1.08, "range": "0.44 eV, 33% of their mean size (0.18 eV without RPBE)", "signs": "agree"}, "clean": {"rev-vdW-DF2": -1.97, "r²SCAN+rVV10": -2.18, "optB88-vdW": -1.91, "RPBE": -1.57}}, "rise_of_the_top_from_the_clean_face_eV": {"rev-vdW-DF2": 0.45, "r²SCAN+rVV10": 0.28, "optB88-vdW": 0.34, "RPBE": 0.54, "range": "0.26 eV, 65% of their mean size (0.17 eV without RPBE)", "signs": "agree"}, "rates": {"about": "By transition-state theory, at kT/h over the highest in free energy of the top and the two sides, with no tunnelling, diffusion or count of equivalent paths. Where two fragments meet, a constant is per site, and is to be multiplied by both coverages. The adsorbate's atoms vibrate harmonically on a rigid slab, with imaginary modes and those under 50 cm⁻¹ raised to that, which understates the entropy of what is loosely bound. They leave out the layer's own vibrations and the entropy of its arrangements.", "°C": [200, 300, 400], "forward": {"rev-vdW-DF2_zero_point_change_to_the_top_eV": -0.18, "rev-vdW-DF2_prefactor_over_the_top_at_300_°C_per_s": "1.7e+13", "log10_rate_constant_per_s": {"rev-vdW-DF2": [-0.4, 2.0, 3.8], "r²SCAN+rVV10": [0.0, 2.4, 4.1], "optB88-vdW": [0.2, 2.6, 4.2], "RPBE": [-1.6, 1.1, 3.0], "range": [1.8, 1.5, 1.2], "range_without_RPBE": [0.6, 0.6, 0.4]}}, "backward": {"rev-vdW-DF2_zero_point_change_to_the_top_eV": -0.02, "rev-vdW-DF2_prefactor_over_the_top_at_300_°C_per_s": "1.0e+14", "log10_rate_constant_per_s": {"rev-vdW-DF2": [-15.8, -10.6, -6.9], "r²SCAN+rVV10": [-16.9, -11.4, -7.6], "optB88-vdW": [-14.9, -9.8, -6.2], "RPBE": [-14.0, -9.0, -5.5], "range": [2.9, 2.4, 2.1], "range_without_RPBE": [2.0, 1.6, 1.4]}}, "from_the_gas": {"about": "Of an ideal gas that is trapped at every collision, and then either leaves or takes this step, on 15 sites a nm². It assumes a free way to where the path begins, which may be a ready hole in the layer, so the real chance may be orders of magnitude lower.", "collisions_per_site_and_s_at_10_Pa": [14000.0, 13000.0, 12000.0], "log10_chance_per_collision_if_the_way_in_is_free": {"rev-vdW-DF2": [-9.1, -7.9, -7.1], "r²SCAN+rVV10": [-7.4, -6.5, -5.9], "optB88-vdW": [-7.6, -6.7, -6.0], "RPBE": [-18.6, -15.8, -13.7], "range": [11.2, 9.3, 7.8], "range_without_RPBE": [1.7, 1.4, 1.2]}}}, "in_rev-vdW-DF2": {"apart": {"CH3OH*": "O to 1 Mo", "CH3*": "C to 3 Mo", "OH*": "O to 3 Mo"}, "along_the_path": {"before": {"eV_against_the_top_on_the_structures_mesh": -1.47, "parting_C1–O5_Å": 1.44, "bonded": "O to 1 Mo"}, "top": {"eV_against_the_top_on_the_structures_mesh": 0.0, "parting_C1–O5_Å": 2.16, "bonded": "O to 2 Mo"}, "after": {"eV_against_the_top_on_the_structures_mesh": -2.43, "parting_C1–O5_Å": 2.98, "bonded": "C to 3 Mo; O to 3 Mo"}}, "at_the_top": {"bonds_to_the_slab_Å": {"O5–Mo(s)": [2.09, 2.25]}, "own_bonds_Å": {"C1–H2": 1.09, "C1–H3": 1.09, "C1–H4": 1.09, "O5–H6": 0.99}, "bader_charge_e": -0.44, "bader_charges_e": {"C1": -0.03, "H2": 0.05, "H3": 0.05, "H4": 0.05, "O5": -1.13, "H6": 0.57}, "work_function_eV": {"the_layer_alone": 4.38, "with_it": 4.46}, "moment_of_the_cell_μB": 0.54, "wavenumbers_cm-1": "378i 81 105 123 135 259 427 524 547 570 802 886 1358 1361 3016 3186 3195 3199", "to_the_nearest_spectators_Å": ["H6–Br(l) 2.25", "H6–Br(l) 2.94", "H3–Br(l) 2.99"], "structure_Å": "C1 0.00 0.00 3.12; H2 -0.29 -1.05 3.07; H3 1.02 0.26 2.86; H4 -0.55 0.66 3.79; O5 -1.14 0.70 1.42; H6 -1.97 0.70 1.98; Mo(s) -0.20 -0.31 -0.14; Mo(s) -1.23 2.38 -0.07; Br(l) -3.65 2.09 2.50; Br(l) -3.19 -1.97 2.04; Br(l) 3.88 0.43 2.00"}}, "notes": ["The top's structure and vibrations were found without spin. Its single point has spin, which lowers it by 0.04 eV in rev-vdW-DF2."], "doubts": ["Some of these results are doubtful; see the notes after them."], "notes_on_the_results": {"doubts": ["The top has a force of 0.47 eV/Å in the run that gave its energy."]}, "run_times": ["a search for a fragment's layers with the learned potential PET-MAD (78 atoms): 1,186 s on 16 vCPUs (AMD EPYC).", "anneals by molecular dynamics, and relaxations with a learned potential, and not DFT (71 atoms): 87 s on one shared H100.", "relaxations with a learned potential, and not DFT (71 atoms): 1 s on one shared H100.", "rev-vdW-DF2 relaxation of a slab in our DFT code, 5 runs (71 atoms): 37 to 321 s each on 16 vCPUs (AMD EPYC, Intel Xeon).", "rev-vdW-DF2 single point on a slab in our DFT code, with a search for lower electronic states, 4 runs (71 to 77 atoms): 45 to 1,727 s each on 16 vCPUs (AMD EPYC, Intel Xeon).", "a search for a fragment's poses with the learned potential PET-MAD (70 atoms): 112 s on 16 vCPUs (AMD EPYC).", "a search for a step's saddles with the learned potential PET-MAD, 2 runs (70 to 77 atoms): 973 to 2,054 s each on 16 vCPUs (AMD EPYC, Intel Xeon).", "a search for a fragment's poses among spectators with the learned potential PET-MAD (77 atoms): 632 s on 16 vCPUs (Intel Xeon).", "rev-vdW-DF2 search for a saddle and its ends in our DFT code, with the learned potential PET-MAD choosing the steps (77 atoms): 942 s on 16 vCPUs (AMD EPYC).", "r²SCAN+rVV10 single point on a slab in our DFT code, with a search for lower electronic states, 2 runs (71 to 77 atoms): 154 to 736 s each on 16 vCPUs (AMD EPYC, Intel Xeon).", "optB88-vdW single point on a slab in our DFT code, with a search for lower electronic states, 2 runs (71 to 77 atoms): 116 to 365 s each on 16 vCPUs (AMD EPYC, Intel Xeon).", "RPBE single point on a slab in our DFT code, with a search for lower electronic states, 2 runs (71 to 77 atoms): 45 to 829 s each on 16 vCPUs (AMD EPYC, Intel Xeon).", "rev-vdW-DF2 force constants of an adsorbate by finite differences in our DFT code (77 atoms): 549 s on 16 vCPUs (AMD EPYC)."]}